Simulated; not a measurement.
{"formula": "HgFe2Br6Cl2", "space_group": "P-3", "property": "magnetic ground state among collinear orders", "method": {"name": "r²SCAN+U+rVV10 (U = 2.5 eV on Fe)", "program": "dft", "known_error": "On oxides and halides with a U in our tests, it told rightly whether a magnet has a net moment or is an antiferromagnet in 158 of 184, missed measured ordered moments by 0.3 μB on average, and gave an order to 10 of 11 that really have none. Its competing phases and elements may have used any of our builds. Put on one zero, their energies agreed within 0.13 meV per atom in nine of ten, but about one magnetic run in fifty ended in another state."}, "notes": ["The moments are spins alone, and a site's is that within a sphere whose radius is about 0.4 of its atom's shortest bond.", "The values with spin–orbit coupling rest on a further run, with no atom moved and the spins started along c. All the others leave it out.", "In our tests on five chlorides and bromides, the gap in r²SCAN with a U was up to 1.5 eV too narrow."], "caution": "Some of these results are doubtful; see the notes after them.", "values": {"magnetic_order": "antiferromagnetic", "kind_of_order_is_decided_in_this_method": true, "net_moment_μB_per_formula_unit": 0.0, "site_moments_μB": {"Fe": [3.79, -3.79], "Br": [0.1, -0.1], "Cl": [0.2, -0.2]}, "with_spin_orbit": {"sizes_of_spin_moments_μB": {"Fe": 3.79, "Cl": 0.2}}, "without_it_on_the_same_k_points": {"sizes_of_spin_moments_μB": {"Fe": 3.79, "Cl": 0.2}}, "list_of_orders": [{"order": "the ground state's order (spins opposed in 2/3 of the Fe–Fe pairs at 5.85 Å and 2/3 at 6.21 Å)", "energy_meV_per_magnetic_atom": -10.4}, {"order": "spins opposed in 1/3 of the Fe–Fe pairs at 5.85 Å and 2/3 at 6.21 Å", "energy_meV_per_magnetic_atom": -10.2}, {"order": "spins opposed in 2/3 of the Fe–Fe pairs at 5.85 Å and 1/3 at 6.21 Å", "energy_meV_per_magnetic_atom": -8.4}, {"order": "spins opposed in 1/3 of the Fe–Fe pairs at 5.85 Å and 1/3 at 6.21 Å", "energy_meV_per_magnetic_atom": -8.3}, {"order": "spins opposed in all of the Fe–Fe pairs at 5.85 Å and all at 6.21 Å", "energy_meV_per_magnetic_atom": -4.6}, {"order": "parallel spins", "energy_meV_per_magnetic_atom": 0}]}, "structure": {"cell": {"a": 6.671, "c": 9.273}, "sites": [["Hg", "1a", 0, 0, 0], ["Fe", "2d", "1/3", "2/3", 0.2636], ["Br", "6g", -0.0097, 0.3355, 0.1783], ["Cl", "2d", "1/3", "2/3", 0.4945]], "relaxed_in": "r²SCAN+U+rVV10 (U = 2.5 eV on Fe)", "starting_structure": "a calculated one from the Alexandria database"}, "ground_state": {"method": "r²SCAN+U+rVV10", "program": "dft", "energy_above_hull_meV_per_atom": 86}, "notes_on_the_results": {"notes": ["By their coarse meshes of k-points, the list's energies can be several meV off.", "Spins are opposed in 2/3 of the Fe–Fe pairs at 5.84 Å and in 2/3 at 6.22 Å. The spins form alternating (110) layers, 3.3 Å apart.", "This is the lowest state found from nine collinear starts. The list's distances and energies, per Fe, are from rougher runs with fewer k-points, on the structure relaxed from parallel spins. With the two compared states relaxed and with the full k-points, this state lies 10.0 meV per Fe below parallel spins. The list leaves out further states, from −4.3 up.", "In its magnetic order, a distortion shifts atoms by up to 0.01 Å, which is averaged out in the structure that is given."]}}